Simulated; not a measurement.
{"formula": "C10H18N2O7", "space_group": "Pc", "property": "effective masses", "method": {"name": "r²SCAN+rVV10 without spin–orbit coupling or phonons, as the bare bands' conductivity masses, averaged over each edge's carriers at 300 K", "program": "The DFT code and BoltzTraP2 26.3.1"}, "notes": ["A carrier's mass is the harmonic mean over directions.", "The distance to the next band is the least at one k-point, among the states within 0.1 eV of the edge.", "A density-of-states mass gives the effective density of states at 300 K, and can lie under the conductivity mass where a band isn't parabolic.", "Values are capped at 50 mₑ. A heavier mass is only rough, and the interpolation's noise can make it far too light.", "Coordinates of k are in the reciprocal axes of the conventional cell.", "The remaining notes are on the crystal's structure and ground state.", "The gap in r²SCAN+rVV10 is typically 20 to 30% too narrow, by our tests."], "caution": "Some of these results are doubtful; see the notes after them.", "structure": {"cell": {"a": 7.043, "b": 8.059, "c": 10.266, "beta": 105.71}, "sites": [["C", "2a", 0, 0.0201, 0], ["C", "2a", 0.0964, 0.1317, 0.9198], ["C", "2a", 0.2493, 0.4444, 0.1336], ["C", "2a", 0.2821, 0.3743, 0.2753], ["C", "2a", 0.4901, 0.0973, 0.7612], ["C", "2a", 0.516, 0.2171, 0.4533], ["C", "2a", 0.6304, 0.4606, 0.3422], ["C", "2a", 0.6625, 0.1207, 0.8877], ["C", "2a", 0.7229, 0.152, 0.509], ["C", "2a", 0.7851, 0.4278, 0.2666], ["H", "2a", 0.0358, 0.2576, 0.91], ["H", "2a", 0.0817, 0.0963, 0.5235], ["H", "2a", 0.1575, 0.1217, 0.748], ["H", "2a", 0.1841, 0.268, 0.2721], ["H", "2a", 0.252, 0.1407, 0.9763], ["H", "2a", 0.2522, 0.4659, 0.3457], ["H", "2a", 0.4065, 0.1181, 0.4301], ["H", "2a", 0.4816, 0.2972, 0.5295], ["H", "2a", 0.5169, 0.2351, 0.2554], ["H", "2a", 0.5453, 0.4292, 0.8023], ["H", "2a", 0.6121, 0.1566, 0.9754], ["H", "2a", 0.7008, 0.4813, 0.4495], ["H", "2a", 0.7321, 0.0913, 0.6051], ["H", "2a", 0.7519, 0.2214, 0.8648], ["H", "2a", 0.7993, 0.0892, 0.3356], ["H", "2a", 0.8312, 0.2516, 0.5279], ["H", "2a", 0.9914, 0.0786, 0.0939], ["H", "2a", 0.9904, 0.4761, 0.6514], ["O", "2a", 0.0713, 0.0588, 0.7908], ["O", "2a", 0.0776, 0.4871, 0.5817], ["O", "2a", 0.3748, 0.4311, 0.0723], ["O", "2a", 0.3717, 0.2167, 0.7345], ["O", "2a", 0.4829, 0.0324, 0.1924], ["O", "2a", 0.8283, 0.2822, 0.2457], ["O", "2a", 0.8592, 0.4421, 0.7308], ["N", "2a", 0.4903, 0.3178, 0.3271], ["N", "2a", 0.7927, 0.0273, 0.4235]], "relaxed_in": "r²SCAN+rVV10", "starting_structure": "a measured one from the Crystallography Open Database"}, "values": {"electron_mass_mₑ": 16, "electron_masses_by_direction_mₑ": {"along c": 7.6, "along b": 22, "normal to the bc plane": "over 50"}, "electron_density_of_states_mass_mₑ": 10, "effective_density_of_conduction_states_at_300_K_per_cm3": 8.1e+20, "conduction_bottom_at": "zone-boundary point k = (0.5, 0, 0)", "distance_to_the_next_conduction_band_eV": 0.0, "hole_mass_mₑ": 7.7, "hole_masses_by_direction_mₑ": {"along b": 2.9, "at 25° from the normal to the bc plane": 24, "at 5° from [10−1]": "over 50"}, "hole_density_of_states_mass_mₑ": 12, "effective_density_of_valence_states_at_300_K_per_cm3": 1e+21, "valence_top_at": "near k = (0.2, 0.5, −0.43)", "distance_to_the_next_valence_band_eV": 0.0}, "ground_state": {"method": "r²SCAN+rVV10", "program": "dft", "energy_above_hull_meV_per_atom": 168, "magnetic_order": "none"}, "notes_on_the_results": {"notes": ["Electrons, whose edge lies at the zone-boundary point k = (0.5, 0, 0): 7.59 mₑ along c, 22.3 along b and 97 normal to the bc plane, with a harmonic mean of 16.1. Their density-of-states mass, with all bands and valleys, is 10.2 mₑ. At the edge's own wavevector, the next band lies 0.10 eV higher. Among the states within 0.1 eV of the edge, that vertical distance falls to zero.", "Holes, whose edge lies at a point near k = (0.2, 0.5, −0.43): 2.93 mₑ along b, 23.5 at 25° from the normal to the bc plane and 260 at 5° from [10−1], with a harmonic mean of 7.73. Their density-of-states mass, with all bands and valleys, is 12.0 mₑ. At the edge's own wavevector, the next band lies 0.04 eV lower. Among the states within 0.1 eV of the edge, that vertical distance falls to zero."], "on_the_method": {"known_error": "We have no test on bands as narrow as its electrons' and holes', whose masses depend strongly on the functional, and whose real carriers often hop as small polarons."}}, "run_times": {"this_property": ["r²SCAN+rVV10 single point with band energies, 5 runs (74 atoms, 24 k-points): from 13 s (bands at 1 k-point) to 2.2 min (bands at 320 k-points) on 16 vCPUs (AMD EPYC), summing to 6.6 min.", "BoltzTraP2, band interpolation and Boltzmann transport (74 atoms, 12 bands, 211 irreducible k-points): 5 s on 4 vCPUs (AMD EPYC).", "Together these used 1.8 vCPU-hours."]}}